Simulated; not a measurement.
{"guest": "H", "face": "TaSi₂(10-12)", "about": "H on the face and between the atoms under it. That bears on whether it gathers at the face of a growing film of TaSi2, or is buried in it. The face was cut from the crystal with a = 4.80, c = 6.59 Å, with Si outermost.", "coverage": "1 H atom in the cell, or 1.0 on each nm²", "method": "Plane-wave PAW DFT in VASP 6.6.1, with its usual datasets at 450 eV. rev-vdW-DF2 made the structures, from the proposals of the learned potential PET-MAD. RPBE, BEEF-vdW and r²SCAN+rVV10 are single points on those, with all lengths scaled to each one's own lattice. The face is an ideal one, in a small cell with no other defect, and energies are electronic unless they say otherwise. The slab is Ta24Si52, 10.2 Å thick with its lowest 24 atoms held, in a cell of 1.02 nm² by 23.9 Å. Its k-mesh is 2×2 shifted for structures and 4×3 shifted for energies, which are extrapolated from a Gaussian smearing of 0.2 eV, and have a dipole correction. The slab's runs have no spin, and each state was tested for a magnet from one start in rev-vdW-DF2. As the clean slab relaxed, an atom moved by 0.37 Å from the ideal cut. Against rev-vdW-DF2's, lengths are +0.6% in RPBE, +0.0% in BEEF-vdW, -0.5% in r²SCAN+rVV10. A depth is measured from the surface that a ball of radius 4 Å traces as it rolls over the film's nuclei. An atom is on the face where that is negative, shallow down to 2.15 Å, and deep from there to 4.3 Å.", "search": "PET-MAD relaxed 224 starts of the atom, on the face and under it, and found 63 minima that leave the other atoms on their sites. DFT relaxed the lowest few of each zone, and also started in up to three shallow holes where PET-MAD has no minimum. A zone's state is the lowest that ended there. Any structure in which whole planes of the film had slid was set aside, even if lower, since these values are for the unfaulted film. PET-MAD then tried 96 bands between near minima, and 48 pushes of the atom. A top is the highest saddle that DFT converged on the lowest route that was found between two states, and was followed down on both sides. A route may begin at any site on the face whose depth is less than −0.8 Å, since moves along the face are taken to be easier. A lower state or route may exist, and a hop this near the face needn't have the bulk's barrier. Last, as a test, each buried state with a film atom over 0.6 Å off its clean site was shaken at random, by about 0.08 Å an atom, and relaxed again. One such shake can miss an unstable state.", "known_errors": ["Our check against measurements, mostly quoted ones, had only lone atoms in pure metals, with no halogen and only two on a lattice site. It added the interstitials' zero-point energies. For the deepest H's energy against the enthalpy of solution in the bulk, in 14 cases (H), rev-vdW-DF2 was off by a mean 0.11 eV (24% of their mean size), and by 21% in the changes between them, which met our mark. The first figure is 42% in RPBE, 52% in BEEF-vdW and 23% in r²SCAN+rVV10. For the face's state against the deepest, beside the enthalpy of segregation, in 15 cases (C, S, Si and H), rev-vdW-DF2 was off by a mean 0.29 eV (23% of their mean size), and by 56% in the changes between them, which missed our mark. The first figure is 25% in RPBE, 25% in BEEF-vdW and 30% in r²SCAN+rVV10. Those on a lattice site were off by 0.70 eV (50%) and 0.75 eV (79%), against measurements that we had marked beforehand as weak.", "For the barriers against measured ones, most of which are of diffusion in the bulk and were set beside the inner hop's, in 15 cases (C, H, N and O), rev-vdW-DF2 was off by a mean 0.24 eV (18% of their mean size), and by 34% in the changes between them, which missed our mark. The first figure is 17% in RPBE, 19% in BEEF-vdW and 19% in r²SCAN+rVV10.", "In random samples, the differences between a case's states and tops moved by a mean 0.01 eV (1% of their mean size) and at most 0.10 eV, in 174 cases, with two more k-points each way in rev-vdW-DF2. Lone atoms' formation energies then moved by a mean 0.01 eV (1% of their mean size) and at most 0.14 eV, in 171 cases. The Bader charges' grid wasn't tested.", "Our DFT code, a second code with its own datasets, differed on the energies between states and tops by a mean 0.02 eV (1% of their mean size) and at most 0.14 eV, in 122 cases, and in r²SCAN+rVV10 by a mean 0.02 eV (1% of their mean size) and at most 0.15 eV, in 122 cases. It didn't repeat the formation energies.", "On lattice sites, a larger slab moved those differences in rev-vdW-DF2 by a mean 0.11 eV (13% of their mean size) and at most 0.53 eV, in 18 cases, and the formation energies by a mean 0.09 eV (5% of their mean size) and at most 0.59 eV, in 20 cases.", "Between the atoms, a larger slab moved those differences in rev-vdW-DF2 by a mean 0.08 eV (4% of their mean size) and at most 0.37 eV, in 9 cases, and the formation energies by a mean 0.05 eV (4% of their mean size) and at most 0.20 eV, in 9 cases.", "With three times the starts, on the same potential, 1 of 119 states and 1 of 15 tops were new or over 0.05 eV lower."], "states": {"on the face": {"formation_energy_eV": {"from": "½ H2, in the gas", "rev-vdW-DF2": -0.34, "RPBE": -0.21, "BEEF-vdW": -0.22, "r²SCAN+rVV10": -0.41, "range": "0.20 eV, 68% of their mean size", "signs": "agree"}, "in_rev-vdW-DF2": {"depth_Å": -1.45, "height_over_the_clean_face's_outermost_atoms_Å": 0.79, "nearest_neighbours_Å": {"Si": [1.64], "Ta": [2.04]}, "bader_charge_e": -0.56, "largest_move_of_a_film_atom_Å": 0.15, "strain_energy_of_the_film_without_its_guests_on_the_structures_mesh_eV": 0.08, "wavenumbers_cm-1": "536 1003 1368", "it_and_its_neighbours_Å": "H 0.00 0.00 0.79; Si 1.35 -0.23 -0.12; Ta -1.11 0.67 -0.78"}}, "shallow": {"formation_energy_eV": {"from": "½ H2, in the gas", "rev-vdW-DF2": 0.55, "RPBE": 0.69, "BEEF-vdW": 0.7, "r²SCAN+rVV10": 0.54, "range": "0.16 eV, 26% of their mean size", "signs": "agree"}, "energy_over_that_on_the_face_eV": {"rev-vdW-DF2": 0.89, "RPBE": 0.9, "BEEF-vdW": 0.92, "r²SCAN+rVV10": 0.95, "range": "0.06 eV, 7% of their mean size", "signs": "agree"}, "in_rev-vdW-DF2": {"depth_Å": 0.42, "height_over_the_clean_face's_outermost_atoms_Å": -1.35, "nearest_neighbours_Å": {"Si": [1.65, 2.06], "Ta": [1.97]}, "bader_charge_e": -0.58, "largest_move_of_a_film_atom_Å": 0.83, "strain_energy_of_the_film_without_its_guests_on_the_structures_mesh_eV": 0.53, "wavenumbers_cm-1": "641 1042 1293", "it_and_its_neighbours_Å": "H 0.00 0.00 -1.35; Si 0.04 -1.64 -1.47; Ta 0.03 0.69 -3.19; Si 0.05 1.87 -0.49"}}, "deep": {"formation_energy_eV": {"from": "½ H2, in the gas", "rev-vdW-DF2": 0.64, "RPBE": 0.8, "BEEF-vdW": 0.86, "r²SCAN+rVV10": 0.67, "range": "0.22 eV, 30% of their mean size", "signs": "agree"}, "energy_over_that_on_the_face_eV": {"rev-vdW-DF2": 0.98, "RPBE": 1.01, "BEEF-vdW": 1.08, "r²SCAN+rVV10": 1.08, "range": "0.10 eV, 10% of their mean size", "signs": "agree"}, "in_rev-vdW-DF2": {"depth_Å": 2.58, "height_over_the_clean_face's_outermost_atoms_Å": -3.49, "nearest_neighbours_Å": {"Si": [1.9, 1.97], "Ta": [1.91, 1.93]}, "bader_charge_e": -0.52, "largest_move_of_a_film_atom_Å": 0.27, "strain_energy_of_the_film_without_its_guests_on_the_structures_mesh_eV": 0.25, "wavenumbers_cm-1": "547 1045 1413", "it_and_its_neighbours_Å": "H 0.00 0.00 -3.49; Si 0.18 -0.52 -1.67; Ta 1.39 -1.14 -4.12; Ta 0.17 1.91 -3.76; Si -1.17 -0.01 -5.07"}}}, "barriers": {"rates": "By transition-state theory for one atom, at kT/h over the highest in free energy of the top and the two states, with no tunnelling or count of equivalent paths. Only that atom vibrates, harmonically and as in rev-vdW-DF2, with modes under 50 cm⁻¹ raised to that. At a top it has the two modes across its own motion.", "°C": [200, 300, 400], "from the face to the shallow state": {"route": "PET-MAD's route has 1 saddle. DFT tried the tops of 3 routes.", "inward": {"barrier_eV": {"rev-vdW-DF2": 1.03, "RPBE": 1.03, "BEEF-vdW": 1.05, "r²SCAN+rVV10": 1.09, "range": "0.06 eV, 6% of their mean size"}, "rev-vdW-DF2_zero_point_change_to_the_top_eV": -0.05, "rev-vdW-DF2_prefactor_at_300_°C_per_s": "1.0e+13", "log10_rate_constant_per_s": {"rev-vdW-DF2": [2.6, 4.4, 5.7], "RPBE": [2.5, 4.4, 5.7], "BEEF-vdW": [2.3, 4.2, 5.6], "r²SCAN+rVV10": [1.8, 3.8, 5.2], "range": [0.8, 0.6, 0.5]}}, "outward": {"barrier_eV": {"rev-vdW-DF2": 0.14, "RPBE": 0.13, "BEEF-vdW": 0.13, "r²SCAN+rVV10": 0.15, "range": "0.02 eV, 15% of their mean size"}, "rev-vdW-DF2_zero_point_change_to_the_top_eV": -0.05, "rev-vdW-DF2_prefactor_at_300_°C_per_s": "1.1e+13", "log10_rate_constant_per_s": {"rev-vdW-DF2": [12.1, 12.3, 12.5], "RPBE": [12.2, 12.4, 12.5], "BEEF-vdW": [12.2, 12.4, 12.5], "r²SCAN+rVV10": [12.0, 12.2, 12.4], "range": [0.2, 0.2, 0.1]}}, "top_in_rev-vdW-DF2": {"depth_Å": -0.08, "height_over_the_clean_face's_outermost_atoms_Å": -0.87, "nearest_neighbours_Å": {"Si": [1.61, 1.81]}, "bader_charge_e": -0.59, "largest_move_of_a_film_atom_Å": 0.59, "strain_energy_of_the_film_without_its_guests_on_the_structures_mesh_eV": 0.44, "wavenumbers_cm-1": "635 1462", "it_and_its_neighbours_Å": "H 0.00 0.00 -0.87; Si 0.10 -1.50 -1.45; Si 0.06 1.77 -0.53"}, "minima_on_its_two_sides_in_rev-vdW-DF2": {"outer": {"is": "on the face", "depth_Å": -1.5, "eV_against_the_top_on_the_structures_mesh": -0.53}, "inner": {"is": "shallow", "depth_Å": 0.41, "eV_against_the_top_on_the_structures_mesh": -0.14}}}, "from the shallow state to the deep state": {"route": "PET-MAD's route has 11 saddles, of which DFT tried the highest 4. DFT tried the tops of 3 routes.", "inward": {"no_single_barrier_or_rate": "In rev-vdW-DF2 on the structures' mesh, the route passes a minimum 0.68 eV under this state, at a depth of -1.1 Å, from which it has to climb 1.18 eV. That minimum would hold the atom, and the top's height wouldn't give the time that this way takes.", "top_over_this_state_eV": {"rev-vdW-DF2": 0.48, "RPBE": 0.48, "BEEF-vdW": 0.53, "r²SCAN+rVV10": 0.52, "range": "0.05 eV, 10% of their mean size"}}, "outward": {"no_single_barrier_or_rate": "In rev-vdW-DF2 on the structures' mesh, the route passes a minimum 0.81 eV under this state, at a depth of -1.1 Å, from which it has to climb 0.82 eV. That minimum would hold the atom, and the top's height wouldn't give the time that this way takes.", "top_over_this_state_eV": {"rev-vdW-DF2": 0.39, "RPBE": 0.38, "BEEF-vdW": 0.37, "r²SCAN+rVV10": 0.39, "range": "0.02 eV, 5% of their mean size"}}, "top_in_rev-vdW-DF2": {"depth_Å": 2.26, "height_over_the_clean_face's_outermost_atoms_Å": -2.77, "nearest_neighbours_Å": {"Si": [1.61], "Ta": [1.79]}, "bader_charge_e": -0.57, "largest_move_of_a_film_atom_Å": 0.46, "strain_energy_of_the_film_without_its_guests_on_the_structures_mesh_eV": 0.61, "wavenumbers_cm-1": "460 2143", "it_and_its_neighbours_Å": "H 0.00 0.00 -2.77; Si -1.35 -0.68 -2.22; Ta 1.57 0.63 -3.34"}, "minima_on_its_two_sides_in_rev-vdW-DF2": {"outer": {"is": "shallow", "depth_Å": 1.45, "eV_against_the_top_on_the_structures_mesh": -0.28}, "inner": {"is": "deep", "depth_Å": 2.85, "eV_against_the_top_on_the_structures_mesh": -0.38}}}}, "run_times": ["rev-vdW-DF2 single points on a crystal at several volumes in VASP (9 atoms): 716 s on 16 vCPUs (AMD EPYC).", "RPBE single points on a crystal at several volumes in VASP (9 atoms): 119 s on 16 vCPUs (AMD EPYC).", "BEEF-vdW single points on a crystal at several volumes in VASP (9 atoms): 758 s on 16 vCPUs (AMD EPYC).", "r²SCAN+rVV10 single points on a crystal at several volumes in VASP (9 atoms): 454 s on 16 vCPUs (AMD EPYC).", "a search with the learned potential PET-MAD, 6 runs (76 to 77 atoms): 25 to 3,247 s each on 16 vCPUs (AMD EPYC, Intel Xeon).", "rev-vdW-DF2 relaxation of a slab in VASP, with the learned potential PET-MAD choosing the steps, 16 runs (76 to 77 atoms): 277 to 1,037 s each on 16 vCPUs (AMD EPYC, Intel Xeon).", "rev-vdW-DF2 single point on a slab in VASP, with Bader's charges by critic2, 9 runs (76 to 77 atoms): 356 to 730 s each on 16 vCPUs (AMD EPYC, Intel Xeon).", "RPBE, BEEF-vdW and r²SCAN+rVV10 single points on a slab in VASP, 6 runs (76 to 77 atoms): 2,164 to 2,424 s each on 16 vCPUs (AMD EPYC, Intel Xeon).", "rev-vdW-DF2 test for spin in VASP (76 atoms): 762 s on 16 vCPUs (Intel Xeon).", "rev-vdW-DF2 test for spin, force constants of a guest, and single point without it in VASP, 5 runs (77 atoms): 1,024 to 1,653 s each on 16 vCPUs (AMD EPYC, Intel Xeon).", "rev-vdW-DF2 search for a saddle in VASP, with the learned potential PET-MAD choosing the steps, 9 runs (77 atoms): 558 to 1,442 s each on 16 vCPUs (AMD EPYC, Intel Xeon).", "rev-vdW-DF2 relaxations from a saddle's two sides in VASP, with the learned potential PET-MAD choosing the steps, 2 runs (77 atoms): 1,755 to 2,059 s each on 16 vCPUs (AMD EPYC, Intel Xeon).", "rev-vdW-DF2 relaxation of a molecule, and its single points in four functionals, in VASP (2 atoms): 132 s on 16 vCPUs (AMD EPYC)."]}